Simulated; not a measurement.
{"formula": "Sr3YRhO6", "space_group": "R-3c", "property": "vacancy", "of": {"defect": "O vacancy", "charge": 0}, "method": {"name": "r²SCAN supercell, relaxed in a fixed cell", "program": "dft", "known_error": "In 25 pure metals the vacancy's energy was 0.3 eV from the measured one on average and up to 1.1 eV off, and O's in twelve oxides 0.8 eV and up to 1.9; no alloy or metallic compound was checked, and of magnetic compounds only two oxides, whose O vacancies were 0.3 and 0.9 eV too high."}, "notes": ["It is in a supercell of 88 atoms that repeats every 11.3 Å.", "In the compound the chemical potential of O is at most its element's, and wherever it is lower, the vacancy costs less by as much.", "Only the neutral defect was calculated, though in a crystal with a gap a charged one may cost less.", "The remaining notes are on the crystal's structure and ground state.", "In our tests on compounds of Rh, Ir, Pd, Pt or Au with oxygen or a halogen, the gap in r²SCAN was typically 30 to 50% narrower than HSE06's, which may itself be too wide."], "values": {"formation_energy_with_its_atom_put_in_its_element_eV": 4.7, "the_same_with_no_atom_moved_eV": 5.38, "element_as": "O₂ molecules", "change_of_net_moment_muB": 0.0}, "structure": {"cell": {"a": 9.775, "c": 11.335}, "sites": [["Sr", "18e", 0.3696, 0, 0.25], ["Y", "6a", 0, 0, 0.25], ["Rh", "6b", 0, 0, 0], ["O", "36f", 0.0226, 0.179, 0.3877]], "relaxed_in": "r²SCAN", "starting_structure": "a calculated one from the Materials Project"}, "ground_state": {"method": "r²SCAN", "program": "dft", "energy_above_hull_meV_per_atom": 0, "magnetic_order": "none"}, "notes_on_the_results": {"notes": ["Relaxing moves the nearest atoms: 1 Rh by 0.23 Å inwards; 1 Y by 0.08 Å outwards.", "The crystal's gap in r²SCAN is 2.63 eV, and the vacancy leaves 4.0 electrons in it, about 0.4 eV above the valence band. Further filled levels lie up to about 0.2 eV above the valence band.", "A learned potential (PET-OMat) gave DFT its first guess, and found no other low minimum by pushing the atoms around this vacancy."]}, "run_times": {"this_property": ["The learned potential PET-OMat, relaxations of a supercell with a vacancy (87 atoms, 1 defect position): 36 s on 16 vCPUs (AMD EPYC).", "r²SCAN relaxation in a fixed cell, 2 runs (4 k-points): 26 s (88 atoms, 5 steps) and 45 s (87 atoms, 6 steps) on 16 vCPUs (AMD EPYC).", "r²SCAN single point, 4 runs (87 atoms): from 20 s (4 k-points) to 1.8 min (3×3×3 k-mesh) on 16 vCPUs (AMD EPYC), summing to 3.5 min.", "r²SCAN single point, 2 runs (22 atoms): 11 s (16 k-points) and 16 s (108 k-points) on 4 vCPUs (AMD EPYC).", "Together these used 87 vCPU-minutes.", "Its runs, timed or not, include those on the perfect crystal, but not any shared ones behind its element's energy."]}}